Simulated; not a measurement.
{"formula": "Cs4Ce3NdS8", "space_group": "R-3m", "property": "magnetic ground state among collinear orders", "method": {"name": "r²SCAN+rVV10", "program": "our DFT code", "known_error": "On compounds of Ce, Yb and the actinides in our tests, it told rightly whether a magnet has a net moment or is an antiferromagnet in 29 of 41, and gave moments to 30 of 43 that have no magnetic order. Its competing phases and elements may have used any of our builds. Put on one zero, their energies agreed within 0.13 meV per atom in nine of ten, but about one magnetic run in fifty ended in another state."}, "notes": ["The moments are spins alone, and a site's is that within a sphere whose radius is about 0.4 of its atom's shortest bond.", "Nd is calculated as trivalent, with its 4f electrons held in the core, so their moment and levels are left out. Its PAW file is pslibrary's, regenerated with an added f projector that was set by agreement with VASP.", "r²SCAN leaves the 4f electron of trivalent Ce at the Fermi level, which can make an insulator a metal. A partly filled 4f shell has several states in r²SCAN, and a calculation can end in one that is up to 0.1 eV per atom above the lowest.", "Beside the open 4f shell of trivalent Ce, Eu or Yb, the gap in r²SCAN+rVV10 usually opens at the 4f levels, and was 4 to 8 times too narrow in our tests on five oxides.", "The moment on Ce is the spin alone, without the orbital moment, which opposes the spin and is usually larger."], "caution": "Some of these results are doubtful; see the notes after them.", "values": {"magnetic_order_without_the_4f_moments_of_Nd": "ferromagnetic", "kind_of_order_is_decided_in_this_method": false, "net_moment_without_the_4f_moments_of_Nd_μB_per_formula_unit": 3.0, "magnetisation_without_the_4f_moments_of_Nd_T": 0.07, "site_moments_without_the_4f_moments_of_Nd_μB": {"Ce": 0.99}, "list_of_orders": [{"order": "spins opposed in 2/3 of the Ce–Ce pairs at 4.24 Å and 2/3 at 8.40 Å", "energy_meV_per_magnetic_atom": -74}, {"order": "spins opposed in 2/3 of the Ce–Ce pairs at 4.24 Å and 1/3 at 8.40 Å", "energy_meV_per_magnetic_atom": -73}, {"order": "parallel spins", "energy_meV_per_magnetic_atom": 0}, {"order": "spins opposed in none of the Ce–Ce pairs at 4.24 Å and all at 8.40 Å", "energy_meV_per_magnetic_atom": 0.1}]}, "structure": {"cell": {"a": 8.489, "c": 24.097}, "sites": [["Cs", "3a", 0, 0, 0], ["Cs", "9e", 0.5, 0, 0], ["Ce", "9d", 0.5, 0, 0.5], ["Nd", "3b", 0, 0, 0.5], ["S", "6c", 0, 0, 0.2292], ["S", "18h", 0.1673, 0.8327, 0.104]], "relaxed_in": "r²SCAN+rVV10", "starting_structure": "a calculated one from the Alexandria database"}, "ground_state": {"method": "r²SCAN+rVV10", "program": "our DFT code", "energy_above_hull_meV_per_atom": 2}, "notes_on_the_results": {"notes": ["By their coarse meshes of k-points, the list's energies can be several meV off.", "The magnetic order is undecided, since the lowest states are too close to rank with confidence. One of them has a net moment of 1.0 μB per formula unit, and the values are for another.", "This is the lowest state found from five collinear starts. The list's distances and energies, per Ce, are from rougher runs with fewer k-points, on the structure relaxed from parallel spins. With the full k-points, and relaxed only where that promised a gain, the best other state lies 0.1 meV per Ce higher. The list leaves out the state without moments, which lies at +546.", "The rougher runs and the final ones disagree by far more than their k-points explain, so they probably reached different fillings of the orbitals. So the differences from parallel spins in the list aren't couplings of the spins, and the order is in doubt."]}}